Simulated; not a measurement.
{"title": "A matched pair for the selective deposition of Al₂O₃: AlMe₂(OiPr), with BuSH as the inhibitor, on Cu(111) and on SiO₂", "precursor": "AlMe₂(OiPr) [isopropoxodimethylaluminium]", "inhibitor": "BuSH [butanethiol]", "co-reactant": "H₂O [water]", "series": ["Selective deposition: each precursor, after BuSH [butanethiol], on two surfaces. The first is bare Cu(111), and the second is amorphous SiO₂ with 4.1 OH per nm²", "Selective deposition: AlMe₂(OiPr) [isopropoxodimethylaluminium], after each inhibitor, on two surfaces. The first is bare Cu(111), and the second is amorphous SiO₂ with 4.1 OH per nm²"], "method": "Plane-wave PAW DFT, on periodic slabs. Learned potentials quenched any glass and proposed the poses and paths, and r²SCAN+rVV10 refined the lowest, so it gives the structures, bond lengths and charges. The other functionals' energies are single points on those structures, with hybrids only where the slab has a gap. A lower pose or path may exist, and only a few sorts of first reaction were searched. On a layer those were up to three sorts at what is left of the surface, and one attack on the inhibitor.", "known_errors": "Such calculations failed our test of whether they predict a measured selectivity. A kinetic rule, which we fixed beforehand, turned their energies into a call of growth on one surface, on the other, or with no selectivity. It was right for 22 of 50 published cases (44%), where always saying “no selectivity” is right for 25. Of the 25 selective cases it got 6 and had 3 backwards, and it called 9 of the other 25 selective. Where all the functionals agreed it was right for 19 of 38. On 24 further cases it got 11, as does that same guess. This tests the slabs, the energies and that rule together, and says nothing of any one energy's accuracy. The simpler comparisons of rates that are given here weren't tested themselves, and neither they nor the methods' agreement should be read as a forecast of whether or where a film grows. Each surface is one small, ideal patch, which is taken to stay as it is. A rate is that of the most reactive site that was found, however scarce, so a face with few such sites can seem as reactive as one with many. Steps, grain boundaries, dirt, later reactions, the precursor's decomposition in the gas and the growth of nuclei are left out, so a ratio of first steps' rates isn't a film's selectivity. This method's transition states missed our check against measurements: r²SCAN+rVV10 put 18 of 19, mostly of small molecules on silicon and metals, lower against the gas than experiments do, and was off by 0.38 eV on average (76% of their mean size, or 3.7 decades in a rate at 250 °C), and rev-vdW-DF2 by 0.30 eV (59%). A second check judged r²SCAN+rVV10's mean errors by pass marks that we fixed beforehand. Its measurements are mostly of small molecules, and its desorptions mostly of weakly bound ones, near 200 K. The 55 free-energy barriers to desorption from metals were 22% off, mostly too high, which passes, but is no better than guessing one value for all (rev-vdW-DF2 was 30% off, mostly too low, and misses). Without Au and Ag r²SCAN+rVV10's error is 32%, which would miss. The 31 on bare oxides and graphite were 18% off, which passes (rev-vdW-DF2 was 29% off, and misses). The 20 prefactors of desorption were 1.5 decades off, mostly too high, which only just passes, but is no better than guessing one value for all. The 16 free-energy barriers to a first reaction on metals were 26% off, mostly too low, which misses (rev-vdW-DF2 was 26% off, mostly too low, and misses). The 14 free-energy barriers to a layer's decomposition on metals were 51% off, mostly too high, which misses, and is no better than guessing one value for all (rev-vdW-DF2 was 50% off, and misses). The worst was four times too high, in a perfect layer that left its fragments no free site, and 3 more layers gave no value. The 10 chances that a precursor reacts at a collision were 4.2 decades off, too high in 8, which misses, and is no better than guessing one value for all (rev-vdW-DF2 was 4.0 decades off, too high in 8, and misses). About half of those references are our estimates from the dose that saturates a face, whereas the calculation is for its best site. The 12 chances that H₂ or CH₄ reacts at a collision with a metal were 1.6 decades off, too high in 12, which passes (rev-vdW-DF2 was 1.0 decades off, too high in 10, and passes). The 43 full layers' densities were 27% off, which misses. On metals the outcome was right for 42 of 43 molecules that react on heating, and 18 of 27 that leave whole, which misses. Another 5 of its slowest cases hadn't ended. No rate was checked for a precursor of Mo, Ru or Hf, on a native oxide, or for any precursor on a layer. The SiO₂ slab isn't in its lowest form. The values here count from the slab as it was prepared, unless they say otherwise.", "definitions": "Energies are electronic ones, in eV, with no zero-point term. A binding energy, a top and a reaction energy count from the surface and the molecule apart, and are negative where they lie lower. A reaction's top is its highest saddle, or what stands in for one, and its products may lie higher still. Its barrier is that top above the whole molecule's bound state, as it's given. No barrier was searched between that state and the gas or a path's start, so the desorption barrier is taken as the binding's size. A reaction's values are those of the site where its path was followed, and its product may lie lower at another. A table of the fastest reaction's rates takes each method's own fastest at each temperature. But on a layer each reaction's way in from the gas was followed too, and gives the top where it's the harder step. A layer's loss counts from the intact layer, with any co-reactant apart. It's that of one of the better-held molecules, so a weaker one may go sooner, and the last ones later. A method that has no value for it is given r²SCAN+rVV10's in the fates. Those and the uptakes are a freshly dosed layer's, before any co-reactant. A star marks what is bound to the surface, and ·H a molecule or ligand that has taken up a hydrogen.", "rates": {"about": "Rates are by transition-state theory, from each named method's energies on r²SCAN+rVV10's structures, with a value for each temperature. The spread is the range of the methods' logarithms. rev-vdW-DF2 and optB88-vdW are close kin, so their agreement shows little. Gases are ideal, with their translation, rigid rotation, symmetry number and spin. Calculated vibrations are r²SCAN+rVV10's harmonic ones, of the whole molecule and of the surface's light atoms that it engages. A small imaginary one counts as real, and any under 50 cm⁻¹ is raised to that. Estimated vibrations come from a rule of ours, which turns a gas's rigid motions into soft vibrations and is fitted to calculated ones, so their prefactors are only typical ones. On 919 calculated states, most of them outside that fit, it misses the free energy's thermal part by 12% on average (about 13-fold in a rate at 280 °C), and by far more with bulky ligands, so it's shifted to match a like calculated state where there is one. For a bulky precursor that is bonded or reacting on an insulator's layer, that shift instead comes from fits of ours to how tightly its structure is held, made on about 4,000 calculated states. With each face left out in turn, they miss those states' thermal part by 5% on average (about threefold in a rate at 250 °C). They're less sure in the most crowded states, and at a top that is no saddle. On a conductor's layer the same fits are used, and are less sure, since they were made on insulators. They're corrected there by half of their mean miss on the clean face, for that precursor or else for others. Every site is taken to cover 0.2 nm², to match the calculated one, to ignore its neighbours and to trap each molecule that strikes it while it's empty. Desorption follows from that by detailed balance. “At once” marks a constant over kT/h, about 10¹³ s⁻¹, where this theory fails and no spread is given. A reaction's rate is how fast an unreacted site is converted for good, if that were its only reaction. A product can fall back until its by-product leaves, or until a further step uses it up, which is assumed to take a second. Only the time that a site spends unreacted is counted, so a rate can exceed that step's. A reaction with no barrier, whose product lies below the bound molecule, is taken straight from the gas, with no wait as that molecule, so its rate is an upper limit. A layer's group that leaves as a molecule counts as lost only once it's in the gas. An H atom that splits off an arriving molecule on a metal is assumed not to return. The rate includes the wait for a molecule, so it can't exceed the collisions, and methods that all reach that limit may still differ on the barrier. Tunnelling, other conformers and a weakly bound molecule's free gliding are left out, so the spread isn't the whole error. These are single steps on an ideal face, and not rates of growth.", "celsius": [150, 250, 350], "pressures_Pa": {"precursor": 10, "inhibitor": 100, "co-reactant": 100}}, "surfaces": {"Cu(111)": {"is": "bare Cu(111)", "work_function_eV": {"r²SCAN+rVV10": 4.93}}, "SiO₂": {"is": "amorphous SiO₂ with 4.1 OH per nm²", "note": "This is one patch of 1.5 nm² of one glass, whose sites differ from each other and from other patches'. It has strained small rings, and hollows about 5 Å deep.", "its_form_here": "These are the values of another form of the surface, 0.02 eV below the prepared one in r²SCAN+rVV10, to which it relaxed once a molecule was taken off.", "slab's_band_edges_from_the_vacuum_eV": {"r²SCAN+rVV10": {"highest_filled": -7.92, "lowest_empty": -1.73}, "HSE06-D3(BJ)": {"highest_filled": -8.86, "lowest_empty": -1.55}}}}, "precursor_on_the_clean_surfaces": {"Cu(111)": {"cell": "0.88 nm², 64 atoms before the gas, 4×4 k-points and 540 eV", "whole_molecule": {"held_by": "1 bond between its O and the face's Cu and 3 bonds between its Al and the face's Cu", "shortest_distances_Å": {"its O to the face's Cu": 2.02, "its Al to the face's Cu": 2.65}, "its_most_stretched_bond": "Al–O, by 6%", "bader_charge_of_the_bound_molecule_e": 0.03, "binding_energy_eV": {"r²SCAN+rVV10": -1.56, "rev-vdW-DF2": -1.14, "optB88-vdW": -1.29, "spread": "0.42 eV (27%)"}, "vibrations": "calculated", "desorption": {"log10_prefactor_per_second_at_250_C": 18.3, "log10_rate_constant_per_second": {"r²SCAN+rVV10": [0.4, 3.8, 6.1], "rev-vdW-DF2": [5.3, 7.8, 9.5], "optB88-vdW": [3.6, 6.4, 8.3], "spread": [4.9, 4.0, 3.4]}}}, "fastest_reaction_by_r²SCAN+rVV10_at_250_C": {"equation": "AlMe₂(OiPr) → C₅H₁₂AlO* + H*, by C–H scission", "doubts": ["Some of these results are doubtful; see the notes after them."], "sort": "scission of one of its C–H bonds", "lengths_at_its_top_Å": {"C–H, parting": 1.71}, "bader_charge_of_the_gas's_atoms_at_its_end_e": 0.25, "reaction_energy_eV": {"r²SCAN+rVV10": -0.97, "rev-vdW-DF2": -0.57, "optB88-vdW": -0.64, "spread": "0.40 eV (41%)"}, "vibrations": "calculated", "log10_prefactor_per_second_at_250_C": 12.8, "notes_on_the_results": {"doubts": ["By r²SCAN+rVV10 at 250 °C its H could return within a second, so its rate holds only if that H is carried off."]}}, "other_reactions": [{"equation": "AlMe₂(OiPr) → AlMe(OiPr)* + Me*", "r²SCAN+rVV10": {"reaction_energy_eV": -1.48}, "notes_on_the_results": {"doubts": ["At 250 °C its product mostly falls back."]}}, {"equation": "AlMe₂(OiPr) → AlMe₂* + OiPr*", "r²SCAN+rVV10": {"reaction_energy_eV": -0.96}, "notes_on_the_results": {"doubts": ["At 250 °C its product mostly falls back."]}}]}, "SiO₂": {"cell": "1.45 nm², 101 atoms before the gas, 1×1 k-points and 540 eV", "whole_molecule": {"held_by": "1 bond between its Al and the face's O and 1 hydrogen bond between its O and the face's H", "shortest_distances_Å": {"its Al to the face's O": 1.99, "its O to the face's H": 1.37}, "its_most_stretched_bond": "Al–O, by 5%", "bader_charge_of_the_bound_molecule_e": 0.12, "binding_energy_eV": {"r²SCAN+rVV10": -1.82, "rev-vdW-DF2": -1.62, "optB88-vdW": -1.93, "HSE06-D3(BJ)": -1.81, "ωB97M-V": -1.75, "spread": "0.31 eV (17%)"}, "vibrations": "calculated", "desorption": {"log10_prefactor_per_second_at_250_C": 20.6, "log10_rate_constant_per_second": {"r²SCAN+rVV10": [-0.5, 3.6, 6.3], "rev-vdW-DF2": [2.0, 5.5, 7.9], "optB88-vdW": [-1.8, 2.5, 5.4], "HSE06-D3(BJ)": [-0.4, 3.6, 6.3], "ωB97M-V": [0.4, 4.2, 6.9], "spread": [3.8, 3.0, 2.5]}}}, "fastest_reaction_by_r²SCAN+rVV10_at_250_C": {"equation": "O–H* + AlMe₂(OiPr) → O–AlMe₂* + iPrOH", "doubts": ["Some of these results are doubtful; see the notes after them."], "sort": "exchange of its OiPr with the face's O–H", "reaction_energy_with_the_by_product_in_the_gas_eV": {"r²SCAN+rVV10": -1.16, "rev-vdW-DF2": -0.99, "optB88-vdW": -1.08, "HSE06-D3(BJ)": -1.17, "ωB97M-V": -1.14, "spread": "0.18 eV (16%)"}, "desorption_barrier_of_the_by_product_eV": {"r²SCAN+rVV10": 0.92, "rev-vdW-DF2": 0.85, "optB88-vdW": 0.93, "HSE06-D3(BJ)": 0.87, "ωB97M-V": 0.87, "spread": "0.08 eV (9%)"}, "vibrations": "calculated", "notes_on_the_results": {"doubts": ["No barrier was found on the path to its product, so its rate is an upper limit."]}}, "other_reactions": [{"equation": "O–H* + AlMe₂(OiPr) → O–AlMe(OiPr)* + CH₄", "r²SCAN+rVV10": {"reaction_energy_with_the_by_product_in_the_gas_eV": -3.22}}, {"equation": "AlMe₂(OiPr) → AlC₄H₁₀O* + CH₃*", "r²SCAN+rVV10": {"reaction_energy_eV": -2.13}}]}}, "inhibitor_on_the_clean_surfaces": {"Cu(111)": {"cell": "0.88 nm², 64 atoms before the gas, 4×4 k-points and 510 eV", "whole_molecule": {"held_by": "1 bond between its S and the face's Cu", "shortest_distances_Å": {"its S to the face's Cu": 2.34}, "bader_charge_of_the_bound_molecule_e": 0.05, "binding_energy_eV": {"r²SCAN+rVV10": -1.14, "rev-vdW-DF2": -0.9, "optB88-vdW": -1.0, "spread": "0.24 eV (21%)"}, "vibrations": "calculated", "desorption": {"log10_prefactor_per_second_at_250_C": 17.3, "log10_rate_constant_per_second": {"r²SCAN+rVV10": [4.6, 7.0, 8.7], "rev-vdW-DF2": [7.4, 9.3, 10.6], "optB88-vdW": [6.3, 8.4, 9.9], "spread": [2.8, 2.3, 1.9]}}}, "fastest_reaction_by_r²SCAN+rVV10_at_250_C": {"equation": "BuSH → SBu* + H*, by S–H scission", "doubts": ["Some of these results are doubtful; see the notes after them."], "sort": "scission of its S–H bond", "lengths_at_its_top_Å": {"S–H, parting": 1.67}, "bader_charge_of_the_gas's_atoms_at_its_end_e": -0.68, "vibrations": "calculated", "log10_prefactor_per_second_at_250_C": 13.1, "notes_on_the_results": {"doubts": ["Its reaction energy is that of a lower form of the product, to which no way was calculated."]}}, "other_reactions": [{"equation": "BuSH → SH* + C₄H₉*", "doubts": ["Some of these results are doubtful; see the notes after them."], "notes_on_the_results": {"doubts": ["At 250 °C its product mostly falls back.", "Its reaction energy is that of a lower form of the product, to which no way was calculated."]}}]}, "SiO₂": {"cell": "1.45 nm², 101 atoms before the gas, 1×1 k-points and 540 eV", "whole_molecule": {"held_by": "2 hydrogen bonds between its S and the face's H", "shortest_distances_Å": {"its S to the face's H": 2.17}, "bader_charge_of_the_bound_molecule_e": 0.09, "binding_energy_eV": {"r²SCAN+rVV10": -0.94, "rev-vdW-DF2": -0.9, "optB88-vdW": -1.14, "HSE06-D3(BJ)": -1.03, "ωB97M-V": -0.94, "spread": "0.24 eV (26%)"}, "vibrations": "calculated", "desorption": {"log10_prefactor_per_second_at_250_C": 17.4, "log10_rate_constant_per_second": {"r²SCAN+rVV10": [7.6, 9.5, 10.8], "rev-vdW-DF2": [8.1, 9.9, 11.1], "optB88-vdW": [5.2, 7.5, 9.1], "HSE06-D3(BJ)": [6.5, 8.6, 10.0], "ωB97M-V": [7.6, 9.5, 10.8], "spread": [2.9, 2.4, 2.0]}}}, "fastest_reaction_by_r²SCAN+rVV10_at_250_C": {"equation": "OH* + BuSH → SBu* + H₂O", "sort": "condensation of its S–H with the face's O–H group", "lengths_at_its_top_Å": {"S–H, parting": 1.68, "Si–O, parting": 1.74, "H–O, forming": 1.16, "Si–S, forming": 2.47}, "desorption_barrier_of_the_by_product_eV": {"r²SCAN+rVV10": 0.2, "rev-vdW-DF2": 0.06, "optB88-vdW": 0.13, "HSE06-D3(BJ)": 0.06, "ωB97M-V": 0.17, "spread": "0.14 eV (70%)"}, "vibrations": "calculated", "log10_prefactor_per_second_at_250_C": 11.9}, "other_reactions": [{"equation": "BuSH → SBu* + H*, by S–H scission, opening one of the face's Si–O bonds", "notes_on_the_results": {"doubts": ["At 250 °C its product mostly falls back.", "A path with a saddle 0.12 eV lower was passed over, for its poorer product or its other stages."]}}]}}, "inhibitor_layers": {"Cu(111)": {"form": "a layer of C₄H₉S from BuSH, held by S–Cu bonds (BuSH → C₄H₉S* + ½ H₂)", "molecules_in_the_cell": 9, "molecules_per_nm2": 6.1, "height_Å": 7.9, "bonds_to_the_face": {"S–Cu": {"for_each_molecule": 3.0, "mean_Å": 2.31}}, "share_of_the_face_hidden_from_above": 0.97, "widest_opening_from_above_Å": 0.4, "widest_opening_with_one_missing_Å": 2.2, "energy_of_adding_the_first_eV": {"r²SCAN+rVV10": -1.59, "rev-vdW-DF2": -1.2, "optB88-vdW": -1.23, "spread": "0.39 eV (25%)"}, "loss_by_heat": {"equation": "C₄H₉S* → C₄H₉* + S*", "doubts": ["Some of these results are doubtful; see the notes after them."], "reaction_energy_eV": {"r²SCAN+rVV10": 1.39, "rev-vdW-DF2": 1.29, "optB88-vdW": 1.25, "spread": "0.14 eV (10%)"}, "vibrations": "calculated and estimated", "log10_rate_of_crossing_its_top_per_molecule_per_second": {"r²SCAN+rVV10": [-5.1, -1.6, 0.7], "rev-vdW-DF2": [-3.7, -0.5, 1.7], "optB88-vdW": [-3.4, -0.3, 1.9], "spread": [1.7, 1.3, 1.2]}, "notes_on_the_results": {"doubts": ["By r²SCAN+rVV10 at 250 °C its product mostly falls back, so its rate of crossing is an upper limit on its decomposing by this path.", "In C₄H₉S* → C₄H₉* + S* nothing was followed to the gas. Its products lie where the path ended, which may be far above their lowest places. So the molecule may decompose nearly as fast as it crosses that top."]}}, "loss_by_H₂O": {"equation": "C₄H₉S* + H₂O → BuSH + OH*", "doubts": ["Some of these results are doubtful; see the notes after them."], "reaction_energy_with_the_by_product_in_the_gas_eV": {"r²SCAN+rVV10": 1.75, "rev-vdW-DF2": 1.65, "optB88-vdW": 1.76, "spread": "0.11 eV (6%)"}, "the_same_with_the_product_settled_to_a_lower_form_which_the_rates_do_not_use_eV": {"r²SCAN+rVV10": 1.51, "rev-vdW-DF2": 1.42, "optB88-vdW": 1.52, "spread": "0.10 eV (7%)"}, "vibrations": "calculated", "notes_on_the_results": {"doubts": ["A stretch of its way has no located saddle, and a higher one may lie there.", "This is of H₂O's binding. No bound state of the whole molecule was found."]}}}, "SiO₂": {"form": "a layer of C₄H₉S from BuSH, held by S–Si bonds, in place of some of the face's OH (BuSH + OH* → C₄H₉S* + H₂O)", "molecules_in_the_cell": 5, "molecules_per_nm2": 3.4, "height_Å": 3.5, "bonds_to_the_face": {"S–Si": {"for_each_molecule": 1.0, "mean_Å": 2.11}}, "share_of_the_face_hidden_from_above": 0.94, "widest_opening_from_above_Å": 1.6, "widest_opening_with_one_missing_Å": 2.4, "face's_protons_left_in_the_cell": {"O–H": 1}, "energy_of_adding_the_first_eV": {"r²SCAN+rVV10": 0.24, "rev-vdW-DF2": 0.19, "optB88-vdW": 0.06, "HSE06-D3(BJ)": 0.06, "ωB97M-V": 0.2, "spread": "0.18 eV (75%)"}, "notes_on_the_results": {"doubts": ["By r²SCAN+rVV10 this form wouldn't be taken up in 100 s at 100 Pa and then stay for a second, between 100 and 300 °C, so the layer may not form.", "At 200 °C, with the inhibitor at 100 Pa and what it gives off at 0.1 Pa, this layer's free energy is about 1.7 eV a cell above that of the clean face, by r²SCAN+rVV10 and a lone molecule's thermal terms. So it would fill only with more of the inhibitor, or less of that gas."]}}}, "precursor_on_a_full_layer": {"Cu(111)": {"note": "These take the layer as given, though r²SCAN+rVV10 doesn't show it to stay at 350 °C.", "cell": "1.48 nm², with 234 atoms in the slab and its layer, 2×2 k-points and a cutoff of 540 eV", "not_searched": ["The clean face's reaction AlMe₂(OiPr) → AlMe₂* + OiPr* wasn't searched here."], "whole_molecule": {"held_by": "no bond or hydrogen bond, going by distances", "shortest_distances_Å": {"its Al to an inhibitor's H": 2.56}, "height_of_its_Al_above_the_undisturbed_layer's_highest_heavy_atom_Å": 3.1, "bader_charge_of_the_bound_molecule_e": 0.01, "binding_energy_eV": {"r²SCAN+rVV10": -0.38, "rev-vdW-DF2": -0.35, "optB88-vdW": -0.54, "spread": "0.19 eV (50%)"}, "vibrations": "estimated", "desorption": {"log10_rate_constant_per_second": {"r²SCAN+rVV10": ["at once", "at once", "at once"], "rev-vdW-DF2": ["at once", "at once", "at once"], "optB88-vdW": [12.5, "at once", "at once"]}}}}, "SiO₂": "It wasn't calculated, since this layer isn't shown to stay at any of these temperatures, by any of the methods."}, "precursor_on_a_layer_with_one_molecule_missing": {"Cu(111)": {"note": "These take the layer as given, though r²SCAN+rVV10 doesn't show it to stay at 350 °C.", "cell": "1.48 nm², with 220 atoms in the slab and its layer, 2×2 k-points and a cutoff of 540 eV", "doubts": ["Some of these results are doubtful; see the notes after them."], "not_searched": ["The clean face's reaction AlMe₂(OiPr) → AlMe₂* + OiPr* wasn't searched here."], "whole_molecule": {"held_by": "bonding of its Al to an inhibitor's S", "shortest_distances_Å": {"its Al to an inhibitor's S": 2.45}, "height_of_its_Al_above_the_undisturbed_layer's_highest_heavy_atom_Å": -3.3, "bader_charge_of_the_bound_molecule_e": 0.0, "binding_energy_eV": {"r²SCAN+rVV10": -0.9, "rev-vdW-DF2": -0.59, "optB88-vdW": -0.95, "spread": "0.36 eV (40%)"}, "vibrations": "estimated", "desorption": {"log10_rate_constant_per_second": {"r²SCAN+rVV10": [11.8, "at once", "at once"], "rev-vdW-DF2": ["at once", "at once", "at once"], "optB88-vdW": [11.2, "at once", "at once"]}}}, "other_reactions": [{"equation": "AlMe₂(OiPr) → AlMe(OiPr)* + Me*", "r²SCAN+rVV10": {"reaction_energy_eV": -0.35}, "notes_on_the_results": {"doubts": ["At 250 °C its product mostly falls back."]}}, {"equation": "AlMe₂(OiPr) → C₅H₁₂AlO* + H*, by C–H scission", "doubts": ["Some of these results are doubtful; see the notes after them."], "r²SCAN+rVV10": {"reaction_energy_eV": -0.52}, "notes_on_the_results": {"doubts": ["Its saddle wasn't followed down to the reactants and the products.", "The search moved inhibitors by up to 1.7 Å across the face, and the energies include that. No barrier to those moves was calculated, so the layer may block more than this shows."]}}], "notes_on_the_results": {"doubts": ["The search moved inhibitors by up to 1.5 Å across the face, and the energies include that. No barrier to those moves was calculated, so the layer may block more than this shows."]}}, "SiO₂": "It wasn't calculated, since this layer isn't shown to stay at any of these temperatures, by any of the methods."}, "comparison": {"about": "These are calculated steps on ideal slabs, and no forecast of whether or where a film grows, even where the methods agree. A rule that we built on such steps called 22 of 50 published cases of selective deposition rightly (44%), where always saying “no selectivity” gets 25. What follows comes from the same states as the rates above. The precursor's uptake is how often an empty site gains it for at least a second. Where the bound molecule stays that long, every collision is assumed to count, less any that a calculated saddle before that state turns back. Otherwise it's the collisions times the chance of its likeliest reaction that leaves its central atom there. It has a range where a product can fall back or carry that atom off, or where the whole molecule, if it ignored its neighbours, would fill most sites but leaves within a second, as the further step that uses that state up takes a second or no time. Where r²SCAN+rVV10 has a by-product leave within that second, its calculated exit is the further step, and gives no range. By our own criterion the inhibitor stays where a lone molecule takes the layer's form within 100 s at 100 Pa, and then can't return to the gas within a second. A form that loses an H to a metal, or an acidic one to a bare metallic nitride's N or a metal's adsorbed O (whose hop to the metal is assumed), stays instead unless it's over 0.2 eV uphill in free energy, with that H adsorbed or gone as H₂ at 0.1 Pa, and always where we lack the H's energy. The layer is then taken to be complete, unless heat removes one of its molecules, or takes one over the top of a scission on a metal (other than a β hydrogen's), within a second, which may only thin it, and the precursor then has no rate. Nor has it where a form that wouldn't last crosses such a top, or loses one of two fragments other than H, sooner than it returns to the gas. Otherwise, where no form stays the surface is taken to be clean, though a few molecules may still break there, and where only another form does, whose layer wasn't calculated, the precursor has no rate. A layer is full by our own cut-off on what a further molecule gains, and a missing molecule's site is as it was before the inhibitor came. Further bonds, cross-links and reactions of a molecule's leftover ligands are left out, and only a few sorts of loss were searched. A form that has given off a by-product is assumed not to return, though on a hydroxylated oxide it might, by taking a neighbouring OH's proton.", "the_inhibitor's_fate": {"Cu(111)": {"r²SCAN+rVV10": ["stays", "stays", "may decompose"], "rev-vdW-DF2": ["stays", "stays", "may decompose"], "optB88-vdW": ["stays", "stays", "thins or decomposes"]}, "SiO₂": {"r²SCAN+rVV10": ["reacts too slowly to stay", "reacts too slowly to stay", "reacts too slowly to stay"], "rev-vdW-DF2": ["reacts too slowly to stay", "reacts too slowly to stay", "reacts too slowly to stay"], "optB88-vdW": ["reacts too slowly to stay", "reacts too slowly to stay", "reacts too slowly to stay"], "HSE06-D3(BJ)": ["reacts too slowly to stay", "reacts too slowly to stay", "reacts too slowly to stay"], "ωB97M-V": ["reacts too slowly to stay", "reacts too slowly to stay", "reacts too slowly to stay"]}}, "log10_of_the_precursor's_uptake_on_Cu(111)_over_that_on_SiO₂": {"without the inhibitor": {"r²SCAN+rVV10": [0.0, 0.0, 0.0], "rev-vdW-DF2": [-0.4, "-1.3 to -0.1", "-1.9 to -0.4"], "optB88-vdW": [-0.1, -0.6, "-1.3 to -0.2"], "spread": [0.4, 1.3, 1.9]}}, "at_250_C": {"the inhibitor": "By r²SCAN+rVV10, on Cu(111) the inhibitor stays, and on SiO₂ it reacts too slowly to stay. On Cu(111) heat breaks up a better-held molecule of the layer in very roughly 10^2 s (C₄H₉S* → C₄H₉* + S*, +1.4 eV), though its fragments lie so high, where its path ended, that they would nearly always rejoin. What that leaves can differ from the calculated gap.", "without the inhibitor": "By r²SCAN+rVV10, on Cu(111) the precursor is taken up by reacting (AlMe₂(OiPr) → C₅H₁₂AlO* + H*, by C–H scission), at about 10^4 s⁻¹. On Cu(111) that holds only if the H that it loses doesn't return. On SiO₂ the precursor is taken up by reacting (O–H* + AlMe₂(OiPr) → O–AlMe₂* + iPrOH), at about 10^4 s⁻¹. On SiO₂ DFT didn't search for a barrier on the way to that path's start, so the rate may be too high. Its calculated uptake is within tenfold on the two by r²SCAN+rVV10 and optB88-vdW, but left undecided between the two by rev-vdW-DF2. It's over 1 s⁻¹ on both by all 3 methods."}}, "run_times": {"about": "Measured hours of all the calculations that this pair draws on, most of which other records share. A card is a GPU.", "programs": ["dft", "dft", "PET-MAD-S 1.6.0", "dft-python", "simple-dftd3 1.7"], "r²SCAN+rVV10": {"core_hours": 1547.99}, "rev-vdW-DF2": {"core_hours": 242.61}, "optB88-vdW": {"core_hours": 245.8}, "HSE06-D3(BJ)": {"core_hours": 10.53, "card_hours": 0.12}, "ωB97M-V": {"core_hours": 27.81, "card_hours": 0.2}, "searches, and other runs": {"core_hours": 1042.14, "card_hours": 0.27}}}